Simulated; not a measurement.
{"formula": "MnRh2Ir", "space_group": "I4/mmm", "property": "electric field gradients and quadrupole couplings", "method": {"name": "r²SCAN", "program": "dft", "known_error": "These runs use the DFT code's usual PAW data, as the ground state did."}, "notes": ["The gradients are for atoms at rest. Vzz is the tensor's principal value of largest size. A coupling is the size of eQVzz/h, for the isotope's tabulated quadrupole moment Q (Stone, IAEA, INDC(NDS)-0833, 2021).", "Spin–orbit coupling is left out, which can move the gradients at and beside Ir. In our tests it moved some heavy elements' by next to nothing, and Bi's in Bi₂Se₃ by over half.", "The gradients are those of the magnetic state, whose order, uneven filling of the orbitals or slight distortion can give a site a gradient or an asymmetry that the structure's symmetry forbids. Where it makes a site's atoms differ, the largest is given. An NQR line leaves out the hyperfine field of that order, which would split it.", "The remaining notes are on the crystal's structure and ground state.", "r²SCAN can give a metal moments that are too large, or that the real one lacks, and can choose the wrong order."], "caution": "Some of these results are doubtful; see the notes after them.", "values": {"sites": {"Mn": {"Vzz_1e21_V_per_m2": 0.23, "asymmetry": 0.0, "isotope": "55Mn", "quadrupole_coupling_size_MHz": 1.8, "highest_NQR_line_MHz": 0.54}, "Rh": {"Vzz_1e21_V_per_m2": 1.85, "asymmetry": 0.0}, "Ir": {"Vzz_1e21_V_per_m2": -1.36, "asymmetry": 0.0, "Vzz_axis": "along c", "isotope": "191Ir", "quadrupole_coupling_size_MHz": 26.8, "highest_NQR_line_MHz": 13.4}}}, "structure": {"cell": {"a": 3.798, "c": 7.654}, "sites": [["Mn", "2a", 0, 0, 0], ["Rh", "4d", 0, 0.5, 0.25], ["Ir", "2b", 0, 0, 0.5]], "relaxed_in": "r²SCAN", "starting_structure": "a calculated one from the Alexandria database"}, "ground_state": {"method": "r²SCAN", "program": "dft", "energy_above_hull_meV_per_atom": 2, "magnetic_order": "antiferromagnetic"}, "notes_on_the_results": {"notes": ["By Löwdin's projections in the DFT code, Ir's d orbitals hold 7.94 electrons, and dxy + dx²−y² − (dxz + dyz)/2 − dz² is +0.08, with z along the axis of Vzz. These counts move charge from anions to cations, so they compare only between sites with like neighbours, and to about 0.03 electron. A positive imbalance makes Vzz more positive, but uneven p orbitals, which aren't counted, often outweigh it.", "The gradient at Ir is less sure than the known error says.", "At Mn and Rh, a coarser mesh of k-points may change the gradient by up to a quarter, or by 0.04 × 10²¹ V/m² where it is small."]}, "run_times": {"this_property": ["r²SCAN single point with electric field gradients, 3 runs (8 atoms, 3,584 k-points, spin-polarised): 40 to 92 s each on 16 vCPUs (Intel Xeon), summing to 2.9 min.", "r²SCAN search for the lowest filling of the orbitals with electric field gradients (8 atoms, 3,584 k-points, spin-polarised): 73 s on 16 vCPUs (Intel Xeon).", "r²SCAN single point with electric field gradients on a coarser k-mesh as a check (8 atoms, 1,690 k-points, spin-polarised): 1.8 min on 4 vCPUs (Intel Xeon).", "r²SCAN single point (8 atoms, 810 k-points, spin-polarised): 71 s on 4 vCPUs (Intel Xeon).", "Together these used 78 vCPU-minutes."]}}